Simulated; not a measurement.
{"formula": "Ba2In2O5", "space_group": "Pmm2", "property": "phonon spectrum", "method": {"name": "harmonic phonons by finite displacements in r²SCAN", "program": "The DFT code for the forces and phonopy 4.13 for the interpolation, with our own scripts for the force constants and sums", "known_error": "In our tests of r²SCAN on insulators without moments, the highest optical frequency at Γ, without any longitudinal shift, was typically 1.3% from the measured one (91 crystals) and the entropy at 298 K 1.2% (62), with nine in ten within about 6 and 4%, but one soft polar mode was 30% too low."}, "notes": ["The force constants are from frozen waves at 9 distinct wavevectors, on a superlattice that is at least 11 Å across.", "The LO–TO splitting is from Born charges and ε∞ found by perturbation theory with r²SCAN.", "The optical frequencies at Γ are without the shift of the longitudinal modes.", "The sums over the modes are given whether or not the crystal survives to each temperature, and leave out anharmonicity and thermal expansion.", "An instability between the calculated wavevectors could be missed, as could a weak one to a uniform strain.", "The Debye temperature is that of a Debye spectrum with the same mean frequency, and can lie far from the usual one, which rests on the sound waves.", "The dispersion's lines are in the reciprocal axes of the conventional cell, and run from Γ up to the wave that doubles the primitive cell. A point with * is interpolated, which is least sure for the lowest branches, and can make a real mode imaginary. At ζ = 0 the longitudinal modes have their shift for that direction.", "Wavevectors q are in the reciprocal axes of the conventional cell.", "The remaining notes are on the crystal's structure and ground state.", "The gap of an oxide of Zn, Cd, In or tetravalent Sn in r²SCAN is often half the real one."], "caution": "The crystal's structure or ground state is in some doubt; see the notes after the results.", "structure": {"cell": {"a": 4.12, "b": 8.627, "c": 4.253}, "sites": [["Ba", "2g", 0, 0.2176, 0], ["In", "1c", 0.5, 0, 0.4905], ["In", "1d", 0.5, 0.5, 0.5727], ["O", "1a", 0, 0, 0.5058], ["O", "1b", 0, 0.5, 0.7631], ["O", "1c", 0.5, 0, 0.9905], ["O", "2h", 0.5, 0.2723, 0.4477]], "relaxed_in": "r²SCAN", "starting_structure": "a calculated one from the Alexandria database"}, "values": {"has_imaginary_modes": false, "highest_frequency_cm-1": 719, "optical_frequencies_at_gamma_cm-1": [81, 86, 92, 94, 116, 132, 141, 152, 157, 162, 190, 201, 215, 217, 235, 240, 272, 276, 366, 392, 566, 571, 584, 677], "highest_longitudinal_frequency_at_gamma_cm-1": 713, "frequencies_at_zone_boundary_cm-1": {"q = (0, 0, 1/2)": [39, 67, 75, 87, 87, 90, 114, 115, 131, 135, 140, 174, 218, 221, 226, 229, 234, 274, 285, 300, 365, 365, 367, 537, 559, 630, 680], "q = (0, 1/2, 0)": [40, 47, 64, 65, 83, 98, 98, 104, 126, 132, 141, 174, 175, 190, 199, 216, 217, 235, 240, 272, 366, 391, 397, 575, 578, 629, 677], "q = (0, 1/2, 1/2)": [41, 49, 78, 86, 88, 98, 111, 123, 138, 139, 152, 169, 209, 216, 221, 230, 233, 282, 285, 300, 347, 365, 385, 524, 559, 638, 680], "q = (1/2, 1/2, 0)": [52, 64, 77, 85, 96, 110, 116, 131, 134, 150, 164, 188, 196, 201, 223, 231, 246, 255, 259, 315, 344, 368, 410, 533, 562, 579, 701], "q = (1/2, 0, 0)": [56, 71, 79, 91, 98, 98, 123, 128, 134, 157, 157, 158, 194, 197, 229, 247, 258, 260, 274, 285, 351, 382, 385, 550, 556, 580, 698], "q = (1/2, 1/2, 1/2)": [85, 94, 98, 100, 101, 105, 110, 120, 133, 143, 147, 178, 182, 193, 210, 242, 251, 261, 282, 306, 334, 356, 400, 424, 538, 557, 719], "q = (1/2, 0, 1/2)": [91, 92, 93, 101, 107, 110, 116, 120, 148, 148, 151, 170, 172, 179, 207, 251, 261, 264, 271, 302, 343, 350, 389, 425, 548, 557, 717]}, "dispersion_cm-1": {"(ζ, 0, 0)": {"ζ = 0": [0, 0, 0, 81, 86, 92, 94, 116, 132, 148, 152, 157, 162, 190, 215, 217, 235, 239, 240, 276, 326, 392, 438, 566, 571, 584, 713], "ζ = 1/4*": [53, 58, 77, 78, 80, 93, 106, 129, 130, 151, 152, 173, 190, 190, 210, 230, 240, 245, 267, 273, 340, 388, 407, 560, 564, 581, 705], "ζ = 1/2": [56, 71, 79, 91, 98, 98, 123, 128, 134, 157, 157, 158, 194, 197, 229, 247, 258, 260, 274, 285, 351, 382, 385, 550, 556, 580, 698]}, "(0, ζ, 0)": {"ζ = 0": [0, 0, 0, 82, 86, 92, 94, 121, 132, 141, 155, 157, 177, 190, 201, 216, 217, 235, 240, 272, 366, 388, 397, 571, 584, 626, 677], "ζ = 1/4*": [25, 28, 50, 74, 79, 88, 101, 120, 129, 141, 141, 163, 181, 189, 200, 216, 217, 235, 240, 272, 366, 389, 397, 573, 582, 627, 677], "ζ = 1/2": [40, 47, 64, 65, 83, 98, 98, 104, 126, 132, 141, 174, 175, 190, 199, 216, 217, 235, 240, 272, 366, 391, 397, 575, 578, 629, 677]}, "(0, 0, ζ)": {"ζ = 0": [0, 0, 0, 81, 91, 92, 94, 116, 141, 145, 152, 157, 162, 201, 205, 215, 217, 239, 272, 276, 360, 366, 392, 566, 583, 617, 677], "ζ = 1/4*": [41, 49, 65, 67, 89, 93, 94, 122, 138, 139, 145, 165, 191, 209, 219, 223, 223, 260, 278, 288, 362, 366, 380, 552, 562, 630, 679], "ζ = 1/2": [39, 67, 75, 87, 87, 90, 114, 115, 131, 135, 140, 174, 218, 221, 226, 229, 234, 274, 285, 300, 365, 365, 367, 537, 559, 630, 680]}}, "density_of_states": {"bin_width_cm-1": 40, "percent_of_modes": [1, 9, 16, 12, 12, 10, 9, 4, 4, 6, 1, 0, 1, 5, 4, 1, 0, 4]}, "mean_frequency_cm-1": 248, "mean_frequency_by_element_cm-1": {"Ba": 108, "In": 164, "O": 337}, "debye_temperature_of_the_mean_frequency_K": 475, "widest_gap_cm-1": 35, "branch_groups": [{"branches": 26, "range_cm-1": [0, 642], "kinetic_energy_percent": {"O": 54, "Ba": 23, "In": 23}}, {"branches": 1, "range_cm-1": [677, 719], "kinetic_energy_percent": {"O": 95}}], "zero_point_energy_meV_per_atom": 46.1, "vibrational_free_energy_meV_per_atom": {"50 K": 46, "100 K": 43, "200 K": 27, "298 K": 2, "600 K": -114, "1000 K": -325}, "vibrational_entropy_J_per_K_mol_atoms": {"50 K": 2.9, "100 K": 9.2, "200 K": 20.2, "298 K": 28.3, "600 K": 44.3, "1000 K": 56.7}, "isochoric_heat_capacity_J_per_K_mol_atoms": {"50 K": 5.8, "100 K": 12.5, "200 K": 18.9, "298 K": 21.5, "600 K": 23.9, "1000 K": 24.6}, "isochoric_specific_heat_at_298_K_J_per_g_K": 0.332, "mean_on_site_force_constant_N_per_m": {"Ba": 111, "In": 264, "O": 134}, "rms_displacement_along_one_axis_at_298_K_Å": {"Ba": 0.087, "In": 0.082, "O": 0.105}, "rms_displacement_along_one_axis_at_0_K_Å": {"Ba": 0.037, "In": 0.036, "O": 0.064}, "rms_displacement_by_axis_at_298_K_Å": {"Ba": {"a": 0.084, "b": 0.078, "c": 0.097}, "In": {"a": 0.07, "b": 0.09, "c": 0.085}, "O": {"a": 0.097, "b": 0.096, "c": 0.119}}}, "ground_state": {"method": "r²SCAN", "program": "dft", "energy_above_hull_meV_per_atom": 60, "magnetic_order": "none"}, "notes_on_the_results": {"notes": ["The zone's boundary is listed only where a wave doubles the cell. The softest mode there has 51% of its kinetic energy on Ba and 44% on In. In moves furthest.", "The remaining notes are on the crystal's structure and ground state.", "Another structure of this formula, one from the Materials Project in space group Ima2, lies 59 meV per atom below the crystal."]}, "run_times": {"this_property": ["r²SCAN single point, 19 runs (9 atoms, 144 k-points): 24 to 29 s each on 4 vCPUs (Intel Xeon), summing to 8.7 min.", "r²SCAN single point, 86 runs: from 6 s (18 atoms, 72 k-points) to 25 s (36 atoms, 36 k-points) on 16 vCPUs, summing to 17 min.", "r²SCAN DFPT permittivity and Born charges with their ground state (9 atoms, 100 k-points, further k-points of its own for the field's response): 13 s on 16 vCPUs (AMD EPYC).", "phonopy, phonon spectrum and thermal properties from given force constants (9 atoms): 3 s on 4 vCPUs (AMD EPYC).", "phonopy, phonon density of states from given force constants (9 atoms): 2 s on 4 vCPUs (AMD EPYC).", "phonopy, phonon dispersion from given force constants (9 atoms): 2 s on 4 vCPUs (AMD EPYC).", "Together these used 5.1 vCPU-hours."]}}